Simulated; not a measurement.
{"formula": "PdPt3Ag2", "space_group": "P-3m1", "property": "relaxed structure and formation energy", "method": {"name": "r²SCAN", "program": "dft", "known_error": "On alloys and other crystals with few anions or none in our tests, it missed measured formation enthalpies by 0.05 eV per atom and volumes by 1.5% on average. Its competing phases and elements may have used any of our builds. Put on one zero, their energies agreed within 0.13 meV per atom in nine of ten, but about one magnetic run in fifty ended in another state."}, "notes": ["A learned potential took the relaxation's first steps, and DFT finished it. No distortion of lower symmetry was looked for, except any that an order of spins or orbitals brings, so the crystal may be unstable against one.", "The values with spin–orbit coupling rest on a further run, with no atom moved and the spins started along c. All the others leave it out.", "The hull is built from a list of measured and predicted phases of these elements, in the same method. Most of those were relaxed by a learned potential and then loosely by DFT, which in a few left the potential's cell as it was.", "In our tests the cohesive energies of 22 transition metals missed by 0.4 eV per atom on average, and a compound carries its elements' errors in proportion.", "The states at the Fermi level are averaged over about 0.1 eV.", "A label such as Pt1 counts that element's sites, in the structure's order.", "The formation energy is relative to fcc Pd (ferromagnetic in r²SCAN, unlike the real metal; the moments lower that metal by about 10 meV per Pd atom), fcc Pt and fcc Ag.", "Our list of phases has no other structure of this formula, so none was compared."], "caution": "Some of these results are doubtful; see the notes after them.", "structure": {"cell": {"a": 2.774, "c": 14.154}, "sites": [["Pd", "1a", 0, 0, 0], ["Pt", "1b", 0, 0, 0.5], ["Pt", "2d", "1/3", "2/3", 0.1626], ["Ag", "2d", "1/3", "2/3", 0.6691]], "relaxed_in": "r²SCAN", "before_relaxation": {"source": "a calculated one from the Open Quantum Materials Database", "space_group": "P-3m1", "cell": {"a": 2.798, "c": 14.159}, "sites": [["Pd", "1a", 0, 0, 0], ["Pt", "1b", 0, 0, 0.5], ["Pt", "2d", "1/3", "2/3", 0.1626], ["Ag", "2d", "1/3", "2/3", 0.6688]]}}, "values": {"formation_energy_eV_per_atom": -0.057, "energy_above_hull_meV_per_atom": 10, "cohesive_energy_eV_per_atom": 4.54, "band_gap_eV": 0.0, "states_at_fermi_level_per_eV_per_atom": 0.66, "unenhanced_sommerfeld_coefficient_mJ_per_K2_per_mol_of_atoms": 1.56, "density_g_per_cm3": 15.98, "volume_Å3_per_atom": 15.72, "magnetic_order": "ferromagnetic", "kind_of_order_is_decided_in_this_method": false, "net_moment_μB_per_formula_unit": 0.62, "formation_energy_with_spin_orbit_eV_per_atom": -0.05, "band_gap_with_spin_orbit_eV": 0.0, "dimensions_of_bonding": 3, "is_polar": false, "nearest_neighbours_Å": {"Ag–Ag": 2.77, "Pd–Pd": 2.77, "Pt–Pt": 2.77}, "neighbours": {"Pd": "6 Pd at 2.77 Å and 6 Pt at 2.80 Å [cuboctahedron]", "Pt1": "6 Pt at 2.77 Å and 6 Ag at 2.88 Å [cuboctahedron]", "Pt2": "6 Pt at 2.77 Å, 3 Pd at 2.80 Å and 3 Ag at 2.87 Å [cuboctahedron]", "Ag": "6 Ag at 2.77 Å and 6 Pt (3 at 2.87 and 3 at 2.88 Å) [cuboctahedron]"}, "lowest_mixture_of_other_formulas": [{"formula": "PtAg", "space_group": "R-3m", "share_of_atoms": 0.6, "formation_energy_eV_per_atom": -0.082, "structure_is_from": "the Materials Project"}, {"formula": "Pd3Pt5", "space_group": "R-3m", "share_of_atoms": 0.267, "formation_energy_eV_per_atom": -0.036, "structure_is_from": "Alexandria"}, {"formula": "Pd2PtAg", "space_group": "Cmmm", "share_of_atoms": 0.133, "formation_energy_eV_per_atom": -0.066, "structure_is_from": "OQMD"}], "energy_above_that_mixture_meV_per_atom": 10}, "notes_on_the_results": {"notes": ["The magnetic order is undecided, since the lowest states are too close to rank with confidence. DFT often gives a metal weak moments that the real one lacks, so this one's may not be real.", "Its states at the Fermi level have no value with spin–orbit coupling, since the ground state and the further runs with it and without it don't all have the same net moment, which may or may not be the coupling's doing."]}, "run_times": {"relaxation_and_ground_state": ["The learned potential PET-MAD, first guess at the structure, which DFT may not use (6 atoms): 12 s on 4 vCPUs (AMD EPYC).", "r²SCAN single point, 7 runs (6 atoms): from 10 s (576 k-points, light settings) to 32 s (1,200 k-points, spin-polarised) on 4 vCPUs (AMD EPYC), summing to 2.3 min.", "r²SCAN single point, 2 runs (12 atoms, spin-polarised): 10 s (392 k-points, light settings) and 24 s (600 k-points) on 16 vCPUs (AMD EPYC).", "r²SCAN relaxation, 2 runs (6 atoms, spin-polarised): 9 s (441 k-points, 5 steps) and 16 s (972 k-points, 4 steps) on 16 vCPUs (AMD EPYC).", "r²SCAN single point, 3 runs (spin-polarised, light settings): from 24 s (12 atoms, 288 k-points) to 1.9 min (24 atoms, 192 k-points) on 16 vCPUs, summing to 3.5 min.", "r²SCAN single point with band energies (6 atoms, 1,200 k-points, bands at 231 k-points, spin-polarised): 13 s on 16 vCPUs (AMD EPYC).", "r²SCAN single point with density of states (6 atoms, 242 k-points, 1,936-point k-mesh for the density of states, spin-polarised): 6 s on 16 vCPUs (AMD EPYC).", "r²SCAN+SOC single point with density of states (6 atoms, 242 k-points, 1,936-point k-mesh for the density of states): 22 s on 16 vCPUs (Intel Xeon).", "Together these used 92 vCPU-minutes."]}}